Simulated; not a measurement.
{"formula": "NaMn7O12", "space_group": "Im-3", "property": "magnetocrystalline anisotropy and orbital moments", "method": {"name": "r²SCAN with spin–orbit coupling, by second variation with a local stand-in for r²SCAN's exchange–correlation kernel in the spins' response", "program": "dft", "known_error": "On 20 ferromagnetic metals in our tests, given their measured structures and orders, it had the measured easy direction for 15 and the anisotropy constant within a factor of two for 10, but another order can reverse its sign."}, "notes": ["These values belong to the calculated collinear order, which may well not be the real one, and another order would have others.", "The finest k-mesh has 216 points, with 114 empty bands and a smearing of 0.1 eV.", "By its cubic symmetry the crystal has no anisotropy of second order.", "An element's sites are numbered as they come in the structure.", "The remaining notes are on the crystal's structure and ground state.", "The measured crystal that matches it was made under high pressure, and may be only metastable at normal pressure.", "r²SCAN+U can choose the wrong magnetic order, or give one to a crystal that really has none."], "caution": "The crystal's structure or ground state is in some doubt; see the notes after the results.", "values": {"anisotropy_constant_MJ_per_m3": null}, "structure": {"cell": {"a": 7.323}, "sites": [["Na", "2a", 0, 0, 0], ["Mn", "6b", 0, 0.5, 0.5], ["Mn", "8c", 0.25, 0.25, 0.25], ["O", "24g", 0, 0.1832, 0.3117]], "relaxed_in": "r²SCAN+U (U = 1.7 eV on Mn)", "starting_structure": "a measured one from the Crystallography Open Database"}, "ground_state": {"method": "r²SCAN+U", "program": "dft", "energy_above_hull_meV_per_atom": 9, "magnetic_order": "ferromagnetic", "kind_of_order_is_decided_in_this_method": false}, "notes_on_the_results": {"notes": ["None of the figures below is given as a value, since it is an oxide or a halide that comes out as a metal, which is often false and then spoils the anisotropy.", "Spin–orbit coupling is added to the collinear state by second variation. In r²SCAN the spin moments within atomic spheres are Mn1 3.35, Mn2 3.03 μB. This calculation leaves out the U, so its moments and gap differ from the ground state's. The net spin moment gives μ₀M = 1.54 T.", "Orbital moments within atomic spheres, in second variation, with the spins along a, and positive where parallel to the atom's spin: Mn1 −0.009; Mn2 −0.015 μB.", "The remaining notes are on the crystal's structure and ground state.", "The Mn ions lie on a symmetry axis and, by a rough count from the net moment, may have their d level partly filled, and no run started from a Jahn–Teller distortion that alternates from ion to ion. So r²SCAN+U could have missed a gap that needs such a distortion, or an order of the orbitals or charges.", "The ground state's Fermi level lies about 0.6 eV above a gap of about 0.5 eV, with 2 electrons between them for every 20 atoms.", "The crystal comes out as a metal with its U, which suits insulators: a U favours moments, and an order of charges or orbitals that would open a gap can be missed."]}, "run_times": {"this_property": ["r²SCAN single point with force-theorem magnetic anisotropy (20 atoms, 6×6×6 k-mesh, spin-polarised): 28 s on 16 vCPUs (AMD EPYC)."]}}